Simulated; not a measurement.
{"formula": "NiZrF6", "space_group": "Fm-3m", "property": "Bader charges", "method": {"name": "r²SCAN+U (U = 2.4 eV on Ni), with Bader's analysis of the density", "program": "our DFT code", "known_error": "In our tests on over 100 crystals, our DFT code's and VASP's mean charges of an element differed by 0.01 e in the median, and by about 0.3 e at most, in perchlorates, where our DFT code's match a calculation with all the electrons."}, "notes": ["A Bader charge is not an oxidation state: in a salt it's usually smaller, and in an alloy it also counts how the atoms share the space.", "Our own script averages the atoms' charges, and gives any maximum of the density on a bond between two like atoms of a non-metal or metalloid to those atoms.", "The remaining notes are on the crystal's structure and ground state.", "In our tests on five chlorides and bromides, the gap in r²SCAN with a U was up to 1.5 eV too narrow. We have tested no fluoride, whose gap may be several eV too narrow.", "r²SCAN+U can choose the wrong magnetic order, or give one to a crystal that really has none."], "structure": {"cell": {"a": 8.011}, "sites": [["Ni", "4a", 0, 0, 0], ["Zr", "4b", 0.5, 0.5, 0.5], ["F", "24e", 0.249, 0, 0]], "relaxed_in": "r²SCAN+U (U = 2.4 eV on Ni)", "starting_structure": "a calculated one from the Materials Project"}, "values": {"mean_charges_e": {"Ni": 1.57, "Zr": 2.91, "F": -0.75}, "mean_basin_volumes_Å3": {"Ni": 8.7, "Zr": 9.9, "F": 16.1}}, "ground_state": {"method": "r²SCAN+U", "program": "our DFT code", "energy_above_hull_meV_per_atom": 23, "magnetic_order": "antiferromagnetic"}, "notes_on_the_results": {"notes": ["The basins leave out 10% of the cell, where the density is under 0.001 electrons per bohr³."]}, "run_times": {"this_property": ["Our DFT code, r²SCAN+U single point with Bader charges (16 atoms, 256 k-points, spin-polarised): 21 s on 16 vCPUs (AMD EPYC)."]}}